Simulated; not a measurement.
{"formula": "Ba2TmReO6", "space_group": "Fm-3m", "property": "optical response and colour of a metal", "method": {"name": "r²SCAN", "program": "our DFT code", "known_error": "In our tests on 21 metals, its reflectance near 633 nm missed the measured one by 4 percentage points in the median, but by 19 to 28 in copper, TiN and AuAl₂, and in an earlier test by 38 in VN."}, "notes": ["The spectrum is that of independent particles, without local fields or spin–orbit coupling. The free electrons' damping isn't calculated, but taken as 0.1 eV. The transitions between bands are smeared by 0.1 eV, and their lifetimes, which would smooth peaks and dips, are left out.", "A reflectance is a flat surface's at normal incidence, and the colour is that of its mirror reflection in daylight. They and ε are means over polarisations. The film is free-standing and has that mean ε, and the sunlight is AM1.5G. The sphere is far smaller than the wavelength, and a value for a range is a mean over photon energy.", "These are the figures of the magnetic order that is given, and can change much with that order. The plasma energy and colour can be far off if the moments are false. The 4f electrons of Tm are held in the core, so every transition from or to them is missing.", "The lowest plasmon is taken as the first energy at which ε₁ rises through zero with an ε₂ under 2, or under 5 if that zero is sharp. The strongest peak of energy loss can lie far higher.", "The remaining notes are on the crystal's structure and ground state.", "Tm is calculated as trivalent, with its 4f electrons held in the core, so their moment and levels are left out. Its PAW file is pslibrary's, regenerated with an added f projector that was set by agreement with VASP.", "Without a U, r²SCAN can turn an insulating oxide or halide with moments into a metal.", "The ground state's values with spin–orbit coupling are our DFT code's without it, plus the changes that VASP finds in r²SCAN, since our DFT code can't add it with our PAW files that hold 4f electrons in the core.", "The magnetic orders were compared without spin–orbit coupling, which is strong on Re, and can change which is lowest.", "r²SCAN can give a metal moments that are too large, or that the real one lacks, and can choose the wrong order."], "caution": "The crystal's structure or ground state is in some doubt; see the notes after the results.", "structure": {"cell": {"a": 8.321}, "sites": [["Ba", "8c", 0.25, 0.25, 0.25], ["Tm", "4a", 0, 0, 0], ["Re", "4b", 0.5, 0.5, 0.5], ["O", "24e", 0.2634, 0, 0]], "relaxed_in": "r²SCAN", "starting_structure": "a calculated one from the Materials Project"}, "values": {"unscreened_plasma_energy_of_free_electrons_eV": 1.86, "lowest_plasmon_eV": 0.93, "interband_onset_eV": null, "width_of_clear_window_above_plasmon_eV": 2.52, "reflectance_percent": {"450 nm": 15, "550 nm": 13, "633 nm": 11, "650 nm": 11}, "permittivity_at_633_nm": {"ε1": 4.1, "ε2": 0.05}, "interband_ε2": {"0.5 eV": 0.78, "0.75 eV": 0.19, "1 eV": 0.05, "1.25 eV": 0.0, "1.5 eV": 0.0, "2 eV": 0.0, "3 eV": 0.04, "5 eV": 4.1}, "colour_CIELAB": {"L*": 43, "a*": -1, "b*": -6, "C*": 6}, "sunlight_absorbed_by_an_opaque_piece_percent": 83, "daylight_through_a_10_nm_film_percent": 96, "absorption_of_a_small_sphere_in_water_um2_per_um3": {"400 to 700 nm": 0.14, "700 to 1350 nm": 0.94}, "mean_interband_ε2_from_800_to_2500_nm": 0.13}, "ground_state": {"method": "r²SCAN", "program": "our DFT code", "energy_above_hull_meV_per_atom": 0, "magnetic_order_without_4f_moments": "ferromagnetic", "kind_of_order_is_decided_in_this_method": false}, "notes_on_the_results": {"notes": ["With the transitions between bands, the lowest plasmon lies at 0.93 eV, where the mean ε₁ rises through zero and ε₂, with the free electrons' part, is 0.50.", "Up to 8 eV, the mean ε₂ of the transitions between bands has a local peak of 5.4 at 4.8 eV. It is already over 1 at 0.3 eV, the lowest energy that is looked at, so no onset is given. But it falls under 1 higher up. Counting only energies below 5 eV, it stays there longest from 0.47 eV, and that stretch ends at 3.45 eV. It stays under 1 from the plasmon up to 3.45 eV, which is a clear window of 2.52 eV.", "Between 0.5 and 5 eV, a small sphere of it in water absorbs with its most prominent peak at 0.72 eV, where its cross-section for each volume is 65 μm² per μm³ and ε is −3.3 + 1.1i. The sphere's plasmon needs ε₁ near −3.5 and a small ε₂.", "The remaining notes are on the crystal's structure and ground state.", "The magnetic order is undecided, since the lowest states are too close to rank with confidence.", "The Re ions lie on a symmetry axis and, by a rough count from the net moment, may have their d level partly filled. Uniform strains that split it led to no clearly lower state, but no run started from a Jahn–Teller distortion that alternates from ion to ion. So r²SCAN could have missed a gap that needs such a distortion, or an order of the orbitals or charges.", "Spin–orbit coupling takes the ground state's density of states at the Fermi level from 0.40 to 0.24 per eV per atom."]}, "run_times": {"this_property": ["Our DFT code, r²SCAN single point with independent-particle optics (10 atoms, 9×9×9 k-mesh, 65 empty bands, spin-polarised): 90 min on 4 vCPUs (Intel Xeon)."]}}